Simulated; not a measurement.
{"material": "amorphous Al₅₉Ti₂₉Hf₁₂ oxide", "nominal_atomic_percent": {"Al": 21.81, "Hf": 4.44, "O": 63.03, "Ti": 10.72}, "how_its_cells_were_made": "The learned potential PET-MAD-S 1.6 cooled 6 melts of about 101 atoms (starting temperature 3000 to 3500 K) at 66 to 77 K/ps, with its pressure corrected to DFT's, to 45% of their starting temperature, and then to 300 K in a few ps. VASP, in r²SCAN+rVV10 without spin, then relaxed each glass's atoms and volume at 0 K. Springs kept the hot anions from pairing. So fast a quench leaves more disorder than a real glass has, and the composition may really crystallise or unmix.", "cell": "Number 4 of 6. One cell's values scatter about the glass's.", "atoms_in_the_cell": {"Al": 22, "Hf": 5, "O": 63, "Ti": 10}, "structure": {"method": "A learned potential's quench, last relaxed in r²SCAN+rVV10 by our DFT code.", "cubic_cell_side_angstrom": 10.299, "positions_angstrom": {"Al": [[4.86, 0.44, 4.16], [3.57, 8.07, 2.35], [6.59, 7.19, 3.12], [1.25, 6.64, 4.23], [3.24, 5.58, 6.52], [9.13, 2.26, 5.9], [4.3, 1.15, 10.0], [3.27, 8.45, 4.99], [3.02, 5.07, 0.71], [2.04, 3.5, 8.56], [8.69, 3.08, 8.94], [8.67, 8.97, 6.91], [5.4, 5.07, 5.16], [2.74, 4.23, 3.56], [0.31, 9.4, 4.93], [9.3, 7.95, 2.39], [5.14, 6.63, 0.42], [9.03, 9.68, 9.86], [7.01, 7.45, 8.62], [4.8, 2.66, 2.51], [6.22, 8.08, 5.8], [0.11, 4.24, 3.71]], "Hf": [[2.18, 1.44, 4.97], [4.47, 9.14, 8.16], [5.82, 4.5, 8.55], [8.65, 5.44, 6.26], [0.91, 0.7, 7.96]], "O": [[5.49, 3.8, 3.8], [4.47, 8.4, 6.28], [7.42, 10.29, 0.12], [5.29, 7.46, 1.98], [2.79, 7.89, 8.45], [0.17, 8.0, 3.75], [7.35, 5.79, 8.09], [2.14, 6.93, 5.97], [2.1, 9.05, 1.71], [9.1, 3.36, 4.5], [4.95, 5.7, 6.9], [2.18, 5.1, 7.79], [0.25, 1.22, 6.07], [1.47, 3.14, 4.16], [10.23, 5.59, 4.97], [6.1, 1.42, 3.35], [5.44, 7.7, 9.35], [9.04, 1.99, 0.1], [5.77, 6.8, 4.62], [0.21, 8.52, 6.84], [7.62, 1.62, 5.26], [8.36, 0.94, 2.51], [9.96, 6.05, 7.78], [4.46, 5.1, 9.94], [7.05, 4.48, 5.47], [9.22, 4.51, 9.94], [8.56, 7.97, 9.29], [0.55, 2.5, 8.84], [2.02, 9.64, 5.31], [3.57, 1.71, 3.43], [6.22, 9.6, 4.81], [0.67, 0.41, 3.62], [3.57, 4.8, 4.99], [9.67, 9.3, 1.29], [2.34, 2.48, 6.87], [5.16, 3.21, 7.18], [9.83, 3.94, 2.04], [0.82, 9.83, 9.71], [0.87, 7.15, 9.65], [6.76, 8.78, 7.44], [3.21, 6.9, 0.86], [3.38, 2.44, 9.19], [5.2, 0.71, 8.5], [7.76, 8.5, 3.03], [4.06, 9.32, 3.56], [8.89, 9.72, 5.26], [6.79, 5.8, 0.39], [7.29, 3.33, 2.04], [4.16, 0.97, 5.7], [3.63, 4.04, 2.05], [7.66, 5.78, 3.0], [5.28, 1.81, 0.98], [2.85, 7.27, 3.73], [9.15, 10.3, 8.13], [8.03, 7.37, 6.03], [8.9, 3.41, 7.22], [6.97, 3.09, 9.32], [3.7, 9.74, 10.15], [1.67, 4.26, 10.27], [1.29, 1.71, 1.25], [1.45, 5.33, 3.03], [9.36, 6.58, 1.26], [2.78, 0.1, 7.79]], "Ti": [[9.55, 6.36, 9.7], [7.69, 0.06, 3.98], [0.81, 0.08, 1.87], [8.02, 4.95, 1.47], [7.35, 1.51, 1.0], [2.17, 8.58, 10.12], [7.2, 3.06, 4.02], [1.18, 7.1, 7.63], [0.29, 3.09, 0.62], [4.1, 1.81, 7.34]]}}, "density": {"method": "The volume that VASP's r²SCAN+rVV10 gave after the learned potential's quench.", "known_error": "It was 4% from the measured density (root mean square) in 45 oxide glasses and dense films.", "g_per_cm3": 4.52}, "thermal_conductivity": {"method": "Calculated by the harmonic theory of Allen and Feldman, in r²SCAN+rVV10 without spin, by our plane-wave PAW DFT code. That relaxed the cell's atoms again at its volume, to 0.003 eV/Å, and found its force constants by perturbation theory, at 500 eV and Γ. They were interpolated to 4×4×4 wavevectors, with the long-ranged forces of the Born charges. A mode's diffusivity sums its couplings to the others by the heat flux, and we gave that sum's delta function a Gaussian's standard deviation of 1.4 meV, which is four spacings of the lower half of the modes. The modes have Bose–Einstein statistics, and the structure is frozen at every temperature. Anharmonicity, the long free paths of sound waves, any electrons' heat and a film's interfaces are left out.", "known_error": "It usually reads low, and it failed its check on films. For about 55 bulk oxide glasses at room temperature, it gave a median 0.8 of the measured value, and 0.65 to 1.1 for eight in ten. About a quarter of those were measured as diffusivities, which we multiplied by our own heat capacities. For 19 oxide and nitride films the median was 0.8 too, but that range was 0.5 to 1.6, and it predicted the changes between one laboratory's films no better than assuming none. In–Zn and In–Ga–Zn oxides read 0.45 to 0.75, and no oxide of Hf or Zr could be checked. Other temperatures are nearly unchecked, and the cold values can be much lower still, as Si₃N₄'s was at 100 K.", "cautions": ["Some of these results are doubtful; see the notes after them."], "at_300_k_w_per_m_k": 1.25, "along_x_y_and_z_at_300_k_w_per_m_k": [1.34, 1.16, 1.26], "by_temperature_w_per_m_k": {"100 K": 0.493, "150 K": 0.766, "200 K": 0.978, "250 K": 1.14, "300 K": 1.25, "400 K": 1.4, "500 K": 1.49, "600 K": 1.54}, "notes_on_the_results": {"cautions": ["In this cell, some interpolated modes away from Γ are imaginary, and are left out."]}}, "dielectric_response": {"method": "Perturbation theory in r²SCAN+rVV10 by our DFT code, on a shifted 2×2×2 mesh, with the ions' part from the harmonic modes at Γ. One soft mode can dominate that part in a cell.", "known_error": "These weren't themselves checked against measurements. In 356 oxide cells both constants were a median 2% above those of a method in VASP, whose static constant erred by about 25% against measured oxides. That one was 1.6 to 1.8 times too high for five of nine films with much La or Zr, and only 0.4 to 0.6 of the four highest measured constants, those of Nb₂O₅, SrTa₂O₆, LaLuO₃ and a bismuth borate.", "electronic_dielectric_constant": 3.84, "static_dielectric_constant": 19.2, "mean_born_charges_e": {"Al": 3.03, "Hf": 4.89, "O": -2.17, "Ti": 4.55}}, "run_times": ["r²SCAN+rVV10 relaxation, perturbation theory with a field and Allen–Feldman sums in our DFT code (100 atoms): 445 s on 16 vCPUs (AMD EPYC)."]}